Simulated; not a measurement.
{"formula": "Ti4MnPd", "space_group": "P4/mmm", "property": "electric field gradients and quadrupole couplings", "method": {"name": "r²SCAN", "program": "our DFT code", "known_error": "In our tests on 74 crystals, none a known magnet or with a U, 83 quadrupole couplings lay typically 10% from the measured ones, but small ones can be far off, and in four salts with nearly degenerate d orbitals Fe's Mössbauer splittings were mostly 1.6 to 3 times too large."}, "notes": ["The gradients are for atoms at rest. Vzz is the tensor's principal value of largest size. A coupling is the size of eQVzz/h, for the isotope's tabulated quadrupole moment Q (Stone, IAEA, INDC(NDS)-0833, 2021). A site's number counts its element's sites in the structure's order.", "The gradient at Pd is what is left of large parts that cancel. In our repeats of gradients over 0.3 × 10²¹ V/m² that passed our other checks, our DFT code's and VASP's sizes differed by over a quarter at 3 of 36 sites of Pd and 12 of 55 of Pt.", "The gradients are those of the magnetic state, whose order, uneven filling of the orbitals or slight distortion can give a site a gradient or an asymmetry that the structure's symmetry forbids. Where it makes a site's atoms differ, the largest is given. An NQR line leaves out the hyperfine field of that order, which would split it.", "The remaining notes are on the crystal's structure and ground state.", "r²SCAN can give a metal moments that are too large, or that the real one lacks, and can choose the wrong order."], "caution": "Some of these results are doubtful; see the notes after them.", "values": {"sites": {"Ti1": {"Vzz_1e21_V_per_m2": 0.93, "asymmetry": 0.0, "isotope": "49Ti", "quadrupole_coupling_size_MHz": 5.55, "highest_NQR_line_MHz": 1.19}, "Ti2": {"Vzz_1e21_V_per_m2": 2.51, "asymmetry": 0.0, "isotope": "49Ti", "quadrupole_coupling_size_MHz": 15.0, "highest_NQR_line_MHz": 3.21}, "Mn": {"Vzz_1e21_V_per_m2": 0.4, "asymmetry": 0.0, "Vzz_axis": "along c", "isotope": "55Mn", "quadrupole_coupling_size_MHz": 3.16, "highest_NQR_line_MHz": 0.947}, "Pd": {"Vzz_1e21_V_per_m2": -7.8, "asymmetry": 0.0, "isotope": "105Pd", "quadrupole_coupling_size_MHz": 125, "highest_NQR_line_MHz": 37.4}}}, "structure": {"cell": {"a": 3.124, "c": 9.611}, "sites": [["Ti", "2g", 0, 0, 0.3321], ["Ti", "2h", 0.5, 0.5, 0.1542], ["Mn", "1a", 0, 0, 0], ["Pd", "1d", 0.5, 0.5, 0.5]], "relaxed_in": "r²SCAN", "starting_structure": "a calculated one from the Alexandria database"}, "ground_state": {"method": "r²SCAN", "program": "our DFT code", "energy_above_hull_meV_per_atom": 45, "magnetic_order": "antiferromagnetic"}, "notes_on_the_results": {"notes": ["At Mn, a coarser mesh of k-points changes the gradient by 6%.", "By Löwdin's projections, Mn's d orbitals hold 5.83 electrons, and dxy + dx²−y² − (dxz + dyz)/2 − dz² is +0.14, with z along the axis of Vzz. These counts move charge from anions to cations, so they compare only between sites with like neighbours, and to about 0.03 electron. A positive imbalance makes Vzz more positive, but uneven p orbitals, which aren't counted, often outweigh it.", "At Ti1, Ti2 and Pd, a coarser mesh of k-points may change the gradient by up to a quarter, or by 0.04 × 10²¹ V/m² where it is small."]}, "run_times": {"this_property": ["Our DFT code, r²SCAN single point with electric field gradients, 2 runs (12 atoms, spin-polarised): 35 s (484 k-points) and 50 s (1,024 k-points) on 16 vCPUs (AMD EPYC).", "Our DFT code, r²SCAN single point (12 atoms, 512 k-points, spin-polarised): 1.9 min on 16 vCPUs (AMD EPYC).", "Together these used 54 vCPU-minutes."]}}